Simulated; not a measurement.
{"formula": "Mg3HgTe4", "space_group": "P-43m", "property": "Seebeck coefficient against doping and temperature", "of": {"carriers": "holes"}, "method": {"name": "Boltzmann equation at a constant relaxation time, on HSE06's bands with spin–orbit coupling, as our own script fitted them to its levels and r²SCAN's", "program": "The DFT code and BoltzTraP2 26.3.1"}, "notes": ["BoltzTraP2 interpolated the bands from 54 k-points that symmetry leaves distinct, and misses further points near the edges by about 1 meV.", "Each mass is that of one parabolic band with as many holes and the same conductivity or Seebeck coefficient.", "While one sign of carrier conducts, the coefficient depends on how the relaxation time changes with energy, and not on its length. The second set of values has scattering in proportion to the density of states, which in doped crystals missed measurements by more, nearly always falling short, and sometimes had the wrong sign.", "The highest power factor is sought among the dopings of 10¹⁷ to 10²¹ per cm³ that give the coefficient the carriers' own sign, and leave the Fermi level within 0.5 eV of the gap.", "Doping only moves the Fermi level in the static crystal's bands, which is crude at 10²¹ per cm³. Phonon drag and polarons are left out, and whether the crystal can be so doped or so heated isn't calculated.", "The remaining notes are on the crystal's structure and ground state.", "The gap in r²SCAN+rVV10 is typically 20 to 30% too narrow, by our tests.", "With spin–orbit coupling a gap in r²SCAN+rVV10 is usually too narrow, so it needn't be nearer the real one than the gap without."], "caution": "Some of these results are doubtful; see the notes after them.", "values": {"net_doping_per_cm3": [1e+18, 1e+19, 1e+20, 1e+21], "seebeck_coefficient_microvolt_per_K": {"300 K": [517, 321, 143, 43], "600 K": [613, 415, 225, 85], "900 K": [672, 474, 281, 118]}, "seebeck_coefficient_with_scattering_by_density_of_states_microvolt_per_K": {"300 K": [463, 269, 101, 15], "600 K": [554, 357, 169, 34], "900 K": [607, 409, 216, 57]}, "conductivity_over_relaxation_time_1e18_per_ohm_m_s": {"300 K": [0.038, 0.37, 3.6, 30], "600 K": [0.035, 0.35, 3.4, 30], "900 K": [0.033, 0.33, 3.2, 28]}, "undoped_seebeck_coefficient_microvolt_per_K": {"900 K": -612}, "undoped_seebeck_coefficient_with_scattering_by_density_of_states_microvolt_per_K": {"900 K": -938}, "undoped_conductivity_over_relaxation_time_1e18_per_ohm_m_s": {"900 K": 0.00015}, "undoped_carriers_of_each_sign_per_cm3": {"900 K": 910000000000000.0}, "fermi_level_below_the_valence_band_top_eV": {"300 K": [-0.09, -0.03, 0.05, 0.26], "600 K": [-0.24, -0.12, 0.02, 0.25], "900 K": [-0.41, -0.23, -0.04, 0.22]}, "conductivity_mass_in_electron_masses": {"300 K": [0.75, 0.75, 0.77, 0.93], "600 K": [0.8, 0.8, 0.82, 0.95], "900 K": [0.86, 0.87, 0.88, 1.0]}, "seebeck_mass_in_electron_masses": {"300 K": [1.2, 1.2, 1.2, 1.4], "600 K": [1.3, 1.3, 1.3, 1.5], "900 K": [1.3, 1.3, 1.4, 1.5]}, "highest_power_factor_over_relaxation_time_1e10_W_per_m_K2_s": {"300 K": 7.4, "600 K": 22, "900 K": 40}, "doping_at_that_power_factor_per_cm3": {"300 K": 1e+20, "600 K": 5e+20, "900 K": 8e+20}, "seebeck_coefficient_at_that_power_factor_microvolt_per_K": {"300 K": 130, "600 K": 113, "900 K": 134}, "gap_of_these_bands_eV": 1.7}, "structure": {"cell": {"a": 6.459}, "sites": [["Mg", "3c", 0, 0.5, 0.5], ["Hg", "1a", 0, 0, 0], ["Te", "4e", 0.2538, 0.2538, 0.2538]], "relaxed_in": "r²SCAN+rVV10", "starting_structure": "a calculated one, made by putting other elements into a structure from the Materials Project or the Crystallography Open Database and relaxing it with the learned potential PET-OMat"}, "ground_state": {"method": "r²SCAN+rVV10", "program": "dft", "energy_above_hull_meV_per_atom": 10, "magnetic_order": "none"}, "notes_on_the_results": {"notes": ["The bands are r²SCAN's, corrected by a fit to HSE06's own levels at 34 k-points. Near the edges the fit misses a point that is left out of it by about 1 meV, on average.", "The bands have a gap of 1.70 eV, against a gap of 1.35 eV in r²SCAN with spin–orbit coupling.", "Within 0.3 eV of their top, the valence bands have maxima at Γ (one valley, shared by 2 bands).", "The undoped values hang on the gap, and the coefficient above all on the assumption that electrons and holes have the same relaxation time. At 900 K they hold only for a perfect crystal, since a real one's defects can outnumber so few carriers. At 900 K the coefficient can be tens of μV/K off, since the sums count no state over 18 kT from the Fermi level. At 300 and 600 K the gap is too wide for the sums to give them."], "on_the_method": {"known_error": "In our only tests with gaps over 1 eV in r²SCAN, on three oxides and TiCoSb, whose gaps reach 2.2 eV, it fell short of all 14 measured coefficients, typically by a third."}}, "run_times": {"this_property": ["r²SCAN single point, 2 runs (8 atoms): 6 s (128 k-points) and 9 s (32 k-points) on 4 vCPUs (AMD EPYC).", "r²SCAN single point with band energies, 2 runs (8 atoms, 32 k-points): 5 s (bands at 4 k-points) and 6 s (bands at 19 k-points) on 4 vCPUs (AMD EPYC 9R45).", "r²SCAN+SOC single point with band energies, 3 runs (8 atoms, 32 k-points): from 19 s (bands at 4 k-points) to 26 s (bands at 14 k-points) on 4 vCPUs (AMD EPYC), summing to 64 s.", "r²SCAN+SOC single point with band energies, 2 runs (8 atoms, 32 k-points): 18 s (bands at 25 k-points) and 22 s (bands at 50 k-points) on 16 vCPUs (AMD EPYC).", "Gaussian-process model of a hybrid's correction to the bands, 3 runs: 1 to 2 s each on 4 vCPUs (AMD EPYC), summing to 5 s.", "HSE06+SOC single point with band energies, 2 runs (8 atoms, 3×3×3 k-mesh, light settings): 5.9 min (bands at 12 k-points) and 6.1 min (bands at 18 k-points) on 16 vCPUs (AMD EPYC).", "BoltzTraP2, band interpolation and Boltzmann transport (8 atoms, 12 bands, 54 irreducible k-points): 5 s on 4 vCPUs (AMD EPYC).", "BoltzTraP2, band interpolation and search for valleys (8 atoms, 12 bands, 54 irreducible k-points): 4 s on 4 vCPUs (AMD EPYC).", "Together these used 3.5 vCPU-hours."]}}